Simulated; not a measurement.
{"conductor": "NiAl (CsCl type)", "grain_boundary": "asymmetric 52.2° boundary (3 -4 0)/(2 -11 10) (Σ75)", "guest": "O", "series": ["One O atom in each repeat of the asymmetric 52.2° boundary (3 -4 0)/(2 -11 10) (Σ75) of NiAl (CsCl type)"], "method_of_the_energies": "Plane-wave PAW DFT in our DFT code, at 0 K, without vibrations or spin–orbit coupling. The periodic cell has 312 atoms, and two boundaries about 15 Å apart, which an inversion makes alike. r²SCAN relaxed its atoms (to 0.015 eV/Å, on a coarser mesh, and without the program's test for saddles) and its third vector. The energies are single points on a mesh of 18 k-points in the whole zone, in a single layer along the normal, with a Gaussian smearing of 0.15 eV extrapolated to none, and with the search for lower electronic states on. Those in PBEsol and RPBE are on r²SCAN's structures, scaled evenly to each method's own bulk volume. The plane waves fade out smoothly around 540 eV in r²SCAN, 510 eV in PBEsol and 510 eV in RPBE. The segregation energy is the cost of moving the guest to the boundary from the perfect crystal, so a negative one favours the boundary. In the perfect crystal the guest is taken as an added atom, and has the lowest of 1 form that r²SCAN relaxed, in holes that a learned potential proposed. That cell is fixed, and has 144 sites and 84 k-points. Any of the host's formula units that are gained or lost count at the bulk's energy. The clean boundary has the same cutoffs and k-points.", "method_of_the_resistance": "Landauer transmission at zero bias between two semi-infinite perfect crystals, from plane-wave PAW DFT in our DFT code, in r²SCAN, PBEsol and LAK (the meta-GGA of Lebeda, Aschebrock and Kümmel), all on one structure. The junction's potential comes from a slab of 471 atoms, with about 15 Å or more of each crystal, k-points that span 38 Å or more, a Gaussian smearing of 0.1 eV and no search for lower electronic states. Each crystal's potential comes from a bulk run of its own. The plane waves fade out smoothly around 540 eV in r²SCAN, 510 eV in PBEsol and 570 eV in LAK. The conductance per area, G, is averaged over the electrons' energies at 300 K, with the atoms at rest, and is summed over 50 inequivalent k-points in r²SCAN, on a fixed mesh of 12×8. With G₁ and G₂ the perfect crystals' ballistic conductances, the specific resistance is 1/G − (1/G₁ + 1/G₂)/2, a formula that takes the arriving electrons' directions to be randomised. 1 fΩ m² is 10⁻¹⁵ Ω m². The junction is one boundary of the periodic cell, cut midway to the next on each side, and not relaxed again. The program's second, refined self-consistent run was left out.", "structure_found_by": "The clean boundary is the lowest that r²SCAN relaxed after a search on learned potentials. The learned potential PET-MAD relaxed one O atom in each of 209 of the boundary's holes, which gave 141 unlike sites that lie within 4 Å of its plane and beside a disturbed atom. This series takes that potential's three lowest, and others spread evenly over its ranks. This one was number 73 from the lowest, and r²SCAN relaxed it, with no annealing. The guests repeat with the cell.", "tests": "For three lone O and C atoms at such boundaries in Ru and Cu, finer meshes at the boundary changed the segregation energy by at most 0.025 eV (2.5%). A finer sum over k-points, with 15 Å of each crystal in place of 11, changed the added resistance by at most 3% of itself. Thicker grains weren't tested with a guest. Without one, grains about 1.7 times as thick changed the resistance by 7% in MoSi2, by 4% in Cu and by under 2% in seven other conductors. On 15 ordered grain boundaries in 11 conductors, 25 Å of each crystal in the slab changed the resistance by at most 0.5%. As a second code, SIESTA with TBtrans repeated 21 of our smaller general boundaries and faults in PBEsol, on the same structures and by the same formula. Of those, 9 had guests, and all were drawn at random. Our DFT code's whole resistance differed from SIESTA's by a median 0.9%, and by at most 19%.", "lab_check": "We found no usable measurement of what a known amount of an impurity adds to a boundary's resistance. On elemental metals' clean boundaries this method missed its lab check, as in earlier studies, since real polycrystals resisted up to several times as much. These energies haven't been compared with measurements.", "geometry": {"chosen": "At random, from the boundaries with unlike planes on the two sides that fit a small periodic cell, are turned by over 15° and lie over 10° from a symmetric one, leaving out those near Σ3 to Σ11. It stands for a general boundary, but isn't a draw from a real film's.", "lower grain": {"plane": "(3 -4 0)", "along_x": "[0 0 -1]"}, "upper grain": {"plane": "(2 -11 10)", "along_x": "[-1 -2 -2]"}, "disorientation_deg": 52.2, "that_smallest_equivalent_rotation's_axis_from_the_boundary's_normal_deg": 90, "sigma": 75, "largest_strain_of_either_grain_in_the_plane_percent": 0.0, "r²SCAN_lattice_constants_A": [2.864, 2.864, 2.864]}, "doubts": ["Some of these results are doubtful; see the notes after them."], "guests_per_nm2": 0.81, "resistance": {"r²SCAN": {"specific_resistance_fOhm_m2": 0.813, "conductance_per_fOhm_m2": 0.5607, "perfect_crystal's_ballistic_conductance_per_fOhm_m2": {"lower grain": 1.03, "upper grain": 1.04}, "percent_of_channels_reflected": {"lower grain": 45.3, "upper grain": 45.8}, "percent_that_must_reflect_for_want_of_a_channel_at_the_same_wavevector_of_this_cell": {"lower grain": 4.0, "upper grain": 4.0}, "change_in_the_resistance_on_every_other_k_point_percent": 1.0}, "PBEsol": {"specific_resistance_fOhm_m2": 0.773, "conductance_per_fOhm_m2": 0.5745, "perfect_crystal's_ballistic_conductance_per_fOhm_m2": {"lower grain": 1.03, "upper grain": 1.04}, "percent_of_channels_reflected": {"lower grain": 44.2, "upper grain": 44.6}, "percent_that_must_reflect_for_want_of_a_channel_at_the_same_wavevector_of_this_cell": {"lower grain": 3.0, "upper grain": 4.0}, "change_in_the_resistance_on_every_other_k_point_percent": 0.9}, "LAK": {"specific_resistance_fOhm_m2": 0.871, "conductance_per_fOhm_m2": 0.5429, "perfect_crystal's_ballistic_conductance_per_fOhm_m2": {"lower grain": 1.02, "upper grain": 1.04}, "percent_of_channels_reflected": {"lower grain": 47.0, "upper grain": 47.6}, "percent_that_must_reflect_for_want_of_a_channel_at_the_same_wavevector_of_this_cell": {"lower grain": 4.0, "upper grain": 5.0}, "change_in_the_resistance_on_every_other_k_point_percent": 1.2}}, "its_range_across_methods_as_percent_of_their_mean": 11.9, "resistivity_that_one_such_boundary_across_a_line_every_10_nm_would_add_uOhm_cm": {"r²SCAN": 8.13, "PBEsol": 7.73, "LAK": 8.71}, "the_clean_boundary": {"r²SCAN_energy_J_m2": 1.31, "specific_resistance_fOhm_m2": {"r²SCAN": 0.723, "PBEsol": 0.689, "LAK": 0.778}}, "added_resistance": {"fOhm_m2": {"r²SCAN": 0.091, "PBEsol": 0.085, "LAK": 0.093}, "as_percent_of_the_clean": {"r²SCAN": 12.5, "PBEsol": 12.3, "LAK": 11.9}, "agreement": "Every method has the resistance rise.", "fOhm_m2_on_every_other_k_point": {"r²SCAN": 0.095, "PBEsol": 0.089, "LAK": 0.097}}, "the_boundary": {"about": "In r²SCAN, against the perfect crystal with as many atoms. An atom is disturbed if its dozen or so nearest neighbours lie, as a root mean square, over 0.25 Å from their places on either side, where one of the wrong element counts as missing. Those counts, the distances and the holes are of the host's atoms alone. A guest's neighbours reach to 1.25 times its shortest bond to another element, allowing for the atoms' sizes.", "guests": [{"height_over_the_boundary's_plane_A": -0.3, "neighbours_A": [["Al", 1.79], ["Al", 1.81], ["Al", 1.98], ["Ni", 2.04]], "Voronoi_volume_A3": 10.3}], "the_guest_in_the_bulk": {"sort": "an added atom", "neighbours_A": [["Al", 1.76], ["Al", 1.77], ["Ni", 1.92], ["Ni", 1.93]], "Voronoi_volume_A3": 8.4}, "farthest_that_a_host_atom_moved_A": 0.84, "with_the_guests": {"repeat's_area_A2": 123.0, "excess_volume_A3_per_A2": 0.38, "disturbed_atoms_per_nm2": 49.6, "thickness_of_their_layer_A": 6.7, "change_in_pairs_within_2.67_A_per_nm2": {"Al–Al": 4.9, "Al–Ni": -31.7, "Ni–Ni": 13.0}, "shortest_distances_A": {"Al–Al": {"here": 2.53, "in_the_bulk": 2.86}, "Al–Ni": {"here": 2.29, "in_the_bulk": 2.48}, "Ni–Ni": {"here": 2.35, "in_the_bulk": 2.86}}, "roomiest_hole's_distance_to_its_atoms_A": {"here": 2.2, "in_the_bulk": 1.6}}, "clean": {"repeat's_area_A2": 123.0, "excess_volume_A3_per_A2": 0.29, "disturbed_atoms_per_nm2": 44.7, "thickness_of_their_layer_A": 6.8, "change_in_pairs_within_2.67_A_per_nm2": {"Al–Al": 7.3, "Al–Ni": -33.3, "Ni–Ni": 17.1}, "shortest_distances_A": {"Al–Al": {"here": 2.61, "in_the_bulk": 2.86}, "Al–Ni": {"here": 2.27, "in_the_bulk": 2.48}, "Ni–Ni": {"here": 2.38, "in_the_bulk": 2.86}}, "roomiest_hole's_distance_to_its_atoms_A": {"here": 2.08, "in_the_bulk": 1.6}}}, "structure": {"repeat_in_the_plane_A": [[8.5913, 0.0, 0.0], [-2.8638, 14.3188, 0.0]], "lower_crystal": {"fills_the_heights_below_A": -0.143, "vectors_A": [[-2.8638, 0.0, 0.0], [0.0, -14.3188, 0.0], [0.0, -4.0093, 0.5728]], "atoms_A": [["Ni", 1.432, -2.005, 0.286], ["Al", 0.0, 0.0, 0.0]]}, "atoms_between_A": [["Al", 5.745, -0.013, -0.021], ["Al", 0.0, 0.0, 0.0], ["Al", 2.846, 0.013, 0.021], ["Ni", 4.315, 12.282, 0.055], ["Ni", -1.41, 12.302, 0.069], ["Ni", 1.418, 12.311, 0.069], ["Al", 0.004, 10.288, 0.335], ["Al", 5.752, 10.285, 0.346], ["Al", 2.871, 10.287, 0.354], ["Ni", 4.303, 8.29, 0.786], ["Ni", 1.417, 8.277, 0.796], ["Ni", -1.422, 8.262, 0.798], ["Al", 2.842, 6.313, 1.2], ["Al", -0.013, 6.294, 1.212], ["Al", 5.724, 6.298, 1.226], ["Ni", 4.25, 4.34, 1.65], ["Ni", 1.434, 4.322, 1.656], ["Ni", 7.155, 4.315, 1.687], ["Al", -0.038, 2.312, 1.921], ["Al", 2.902, 2.307, 1.926], ["Al", 5.714, 2.333, 1.973], ["Ni", 4.346, 0.268, 2.016], ["Ni", 7.153, 0.291, 2.063], ["Al", 2.907, 12.57, 2.077], ["Ni", 1.419, 0.32, 2.085], ["Al", 5.755, 12.588, 2.1], ["Al", 0.001, 12.604, 2.122], ["Ni", 4.324, 10.55, 2.295], ["Ni", 1.427, 10.587, 2.295], ["Ni", -1.404, 10.557, 2.31], ["Al", 5.738, 8.57, 2.77], ["Al", 2.833, 8.603, 2.779], ["Al", -0.006, 8.589, 2.791], ["Ni", 4.214, 6.629, 3.182], ["Ni", 1.392, 6.634, 3.215], ["Ni", 7.186, 6.586, 3.237], ["Al", 5.63, 4.593, 3.606], ["Al", 0.036, 4.618, 3.681], ["Al", 2.808, 4.614, 3.739], ["Ni", 1.432, 2.562, 3.774], ["Ni", 1.527, 12.901, 4.045], ["Ni", 4.351, 12.874, 4.087], ["Ni", 7.248, 2.657, 4.095], ["Al", 2.9, 0.585, 4.102], ["Al", 5.767, 0.659, 4.119], ["Ni", -1.428, 12.886, 4.142], ["Al", 0.015, 0.594, 4.174], ["Ni", 4.188, 2.656, 4.179], ["Al", 2.902, 10.856, 4.236], ["Al", 5.77, 10.854, 4.249], ["Al", 0.071, 10.876, 4.274], ["Ni", 4.298, 8.89, 4.761], ["Ni", -1.427, 8.881, 4.765], ["Ni", 1.363, 8.901, 4.841], ["Al", 5.642, 6.993, 5.1], ["Al", 2.788, 6.978, 5.168], ["Al", -0.046, 6.939, 5.343], ["Ni", 6.998, 4.995, 5.431], ["Ni", 4.253, 4.922, 5.753], ["Al", 0.146, 12.959, 6.027], ["Al", 2.958, 13.116, 6.052], ["Al", 5.769, 2.876, 6.078], ["Ni", 4.358, 11.058, 6.106], ["Ni", -1.346, 10.944, 6.118], ["Ni", 4.362, 0.743, 6.15], ["Ni", 1.608, 11.153, 6.15], ["Al", 5.763, 12.965, 6.207], ["Ni", 7.184, 0.881, 6.223], ["Ni", 1.573, 0.458, 6.27], ["Al", -0.251, 3.284, 6.378], ["Al", 3.089, 2.773, 6.48], ["O", 1.317, 2.454, 6.633], ["Al", 2.871, 9.319, 6.785], ["Al", 5.534, 9.15, 7.056], ["Al", 2.232, 5.34, 7.182], ["Ni", 3.987, 7.183, 7.206], ["Ni", 1.392, 7.648, 7.329], ["Ni", -0.161, 5.663, 7.366], ["Al", 6.053, 6.008, 7.39], ["Ni", -0.954, 8.226, 7.394], ["Al", 0.177, 10.403, 7.856], ["Ni", 1.444, 12.702, 8.139], ["Ni", 6.096, 11.297, 8.143], ["Al", 3.783, 11.839, 8.192], ["Al", 5.78, 0.347, 8.279], ["Al", -0.997, 13.235, 8.308], ["Ni", 5.294, 14.008, 8.348], ["Al", 1.021, 1.662, 8.419], ["Ni", 3.352, 0.923, 8.483], ["Ni", 7.217, 2.288, 8.567], ["Al", 4.866, 2.932, 8.76], ["Ni", 2.576, 3.605, 9.001], ["Al", 0.157, 4.168, 9.091], ["Al", 4.03, 5.566, 9.178], ["Ni", 6.418, 4.809, 9.302], ["Ni", 5.468, 7.55, 9.308], ["Al", 3.011, 8.195, 9.335], ["Ni", 1.583, 6.143, 9.359], ["Al", -0.753, 6.855, 9.37], ["Ni", 0.623, 8.833, 9.63], ["Al", -1.776, 9.532, 9.637], ["Ni", 4.403, 10.218, 9.86], ["Al", 1.978, 10.913, 9.913], ["Ni", -0.409, 11.563, 9.992], ["Al", 5.766, 12.322, 10.19], ["Ni", 3.353, 13.003, 10.208], ["Al", 0.991, 13.619, 10.316], ["Ni", 1.488, 0.026, 10.405], ["Al", 7.706, 0.646, 10.493], ["Ni", 5.344, 1.269, 10.557], ["Al", 3.0, 1.94, 10.701], ["Ni", 0.641, 2.568, 10.792], ["Al", 6.83, 3.188, 10.93], ["Ni", 4.465, 3.944, 10.998], ["Al", 2.054, 4.597, 11.147], ["Ni", -0.354, 5.244, 11.243], ["Al", 5.849, 5.983, 11.283], ["Ni", 3.444, 6.627, 11.314], ["Al", 1.078, 7.272, 11.472], ["Ni", -1.321, 7.961, 11.505], ["Al", 4.899, 8.597, 11.578], ["Ni", 2.534, 9.265, 11.623], ["Al", 0.117, 9.948, 11.798], ["Ni", 6.306, 10.624, 11.895], ["Al", 3.899, 11.309, 12.008], ["Ni", 1.507, 11.982, 12.107], ["Al", -0.872, 12.643, 12.205], ["Ni", 5.323, 13.316, 12.337], ["Al", 2.948, 13.977, 12.425], ["Ni", 3.438, 0.32, 12.529], ["Al", 1.067, 0.975, 12.631], ["Ni", 7.293, 1.628, 12.725], ["Al", 4.898, 2.305, 12.804], ["Ni", 2.521, 2.97, 12.913], ["Al", 0.128, 3.628, 13.01], ["Ni", 6.325, 4.32, 13.057], ["Al", 3.936, 5.001, 13.178], ["Ni", 1.523, 5.648, 13.301], ["Al", -0.846, 6.344, 13.373], ["Ni", 5.365, 7.023, 13.436], ["Al", 2.975, 7.671, 13.52], ["Ni", 0.593, 8.345, 13.637], ["Al", -1.795, 9.013, 13.713], ["Ni", 4.408, 9.673, 13.8], ["Al", 2.021, 10.337, 13.886], ["Ni", -0.372, 11.013, 14.007], ["Al", 5.83, 11.678, 14.115], ["Ni", 3.434, 12.34, 14.236], ["Al", 1.059, 13.012, 14.328], ["Ni", -1.325, 13.67, 14.434], ["Al", 7.742, 0.017, 14.537], ["Ni", 5.356, 0.689, 14.637], ["Al", 2.98, 1.356, 14.727], ["Ni", 0.595, 2.018, 14.808], ["Al", 6.796, 2.694, 14.892], ["Ni", 4.415, 3.362, 14.993], ["Al", 2.029, 4.031, 15.101], ["Ni", -0.364, 4.707, 15.175]], "upper_crystal": {"fills_the_heights_above_A": 15.223, "vectors_A": [[-8.5913, 0.0, 0.0], [2.8638, -14.3188, 0.0], [3.8184, 1.3364, 0.1909]], "atoms_A": [["Ni", -0.364, 4.707, 15.175], ["Al", -2.75, 5.376, 15.27]]}}, "notes_on_the_results": {"doubts": ["The segregation energy counts from the guest as an added atom in the bulk. ", "The guest moved by 1.3 Å from the potential's site, and may now be at another of this series.", "Atoms in the middle between the two boundaries lie up to 0.3 Å from the crystal's sites, so the junction is strained where it meets the perfect crystals, and a longer cell may give other values.", "In r²SCAN, PBEsol and LAK: a crystal's potential in the slab strays from its bulk's by over 0.15 eV somewhere, so the slab may be too short."]}, "run_times": ["relaxations of the guest in the boundary's holes, on the learned potential PET-MAD (312 atoms): 1,050 s on 32 vCPUs (Intel Xeon).", "r²SCAN relaxation of the boundary with its guest, in our DFT code (312 atoms): 962 s on 16 vCPUs (Intel Xeon 6975P-C).", "r²SCAN single points of the grains' perfect crystals, in our DFT code, 2 runs (2 atoms): 10 to 21 s each on one H200.", "r²SCAN relaxation of the clean boundary, in our DFT code (310 atoms): 15 s on one H200.", "relaxations of the guest in the perfect crystal's holes, on the learned potential PET-MAD (145 atoms): 73 s on 32 vCPUs (AMD EPYC).", "r²SCAN relaxation of the guest in the perfect crystal, in our DFT code (145 atoms): 14 s on one H200.", "r²SCAN single point of the perfect supercell, in our DFT code, 2 runs (144 atoms): 7 to 56 s each on one H200.", "r²SCAN single point of the guest in the perfect crystal, in our DFT code (145 atoms): 77 s on one H200.", "PBEsol relaxation of the bulk, in our DFT code (2 atoms): 6 s on 16 vCPUs (AMD EPYC).", "PBEsol single point of the guest in the perfect crystal, in our DFT code (145 atoms): 37 s on one H200.", "PBEsol single point of the perfect supercell, in our DFT code (144 atoms): 54 s on one H200.", "RPBE relaxation of the bulk, in our DFT code (2 atoms): 6 s on 16 vCPUs (AMD EPYC).", "RPBE single point of the guest in the perfect crystal, in our DFT code (145 atoms): 45 s on one H200.", "RPBE single point of the perfect supercell, in our DFT code (144 atoms): 29 s on one H200.", "r²SCAN single point of the bicrystal with its guests, in our DFT code (312 atoms): 1,548 s on 32 vCPUs (AMD EPYC).", "PBEsol single point of the bicrystal with its guests, in our DFT code (312 atoms): 1,485 s on 32 vCPUs (Intel Xeon).", "PBEsol single points of the grains' perfect crystals, in our DFT code (2 atoms): 18 s on one H200.", "RPBE single point of the bicrystal with its guests, in our DFT code, in which at least one calculation stopped for want of memory: 917 s on 32 vCPUs (AMD EPYC 9755).", "RPBE single point of the bicrystal with its guests, in our DFT code (312 atoms): 35 s on one H100.", "RPBE single points of the grains' perfect crystals, in our DFT code (2 atoms): 11 s on one H200.", "r²SCAN single point of the bicrystal, in our DFT code (310 atoms): 71 s on one H200.", "PBEsol single point of the bicrystal, in our DFT code (310 atoms): 29 s on one H200.", "RPBE single point of the bicrystal, in our DFT code (310 atoms): 30 s on one H200.", "r²SCAN transmission in our DFT code (471 atoms): 381 s on one H100.", "PBEsol transmission in our DFT code (471 atoms): 317 s on one H100.", "LAK transmission in our DFT code (471 atoms): 768 s on one H100.", "r²SCAN transmission in our DFT code (470 atoms): 350 s on one H200.", "PBEsol transmission in our DFT code (470 atoms): 267 s on one H200.", "LAK transmission in our DFT code (470 atoms): 378 s on one H200.", "r²SCAN relaxation of the boundary with its guests taken out again, in our DFT code (310 atoms): 596 s on 16 vCPUs (Intel Xeon 6975P-C)."]}